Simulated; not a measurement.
{"formula": "MgFeGaO4", "space_group": "Imma", "property": "infrared spectrum", "method": {"name": "r²SCAN+U (U = 2.5 eV on Fe), from the harmonic vibrations at Γ and the Born charges, with those charges from Berry phases, and with the electronic permittivity in HSE06", "program": "dft", "known_error": "In our tests of r²SCAN on 200 measured infrared and Raman lines of 41 crystals, half of the frequencies were within 1.6% and nine in ten within 7%, soft ones worst, but no intensity was compared with a measurement; none of those tests was on a magnet."}, "notes": ["In our tests HSE06's electronic permittivity was 5% below the measured one in MnO, and 7 to 25% below PBEsol+U's in four oxides.", "By symmetry, the optical modes are 5Ag + 2B1g + 4B2g + 4B3g, seen in Raman spectra alone; 8B1u + 6B2u + 6B3u, seen in infrared spectra alone; and 4Au, seen in neither.", "Only a few kinds of bond are examined in naming a mode's motion, so it may also stretch others.", "The lines are at their harmonic, transverse frequencies. Stability away from Γ wasn't calculated. Intensities are areas, averaged over directions and for a mole of the formula as it's written. A relative one has the largest as 100, and is null where symmetry forbids the line. Brackets give the direction of the field that is absorbed. Only the main shares of the kinetic energy are given.", "The remaining notes are on the crystal's structure and ground state.", "In our tests on oxides, the gap in r²SCAN with a U missed measured ones by 0.5 eV on average, and was about as often too wide as too narrow.", "r²SCAN+U can choose the wrong magnetic order, or give one to a crystal that really has none."], "caution": "Some of these results are doubtful; see the notes after them.", "structure": {"cell": {"a": 5.948, "b": 5.929, "c": 8.426}, "sites": [["Mg", "4e", 0, 0.25, 0.6259], ["Fe", "4c", 0.25, 0.25, 0.25], ["Ga", "4a", 0, 0, 0], ["O", "8h", 0, 0.0182, 0.2367], ["O", "8i", 0.226, 0.25, 0.0084]], "relaxed_in": "r²SCAN+U (U = 2.5 eV on Fe)", "starting_structure": "a calculated one, made by putting other elements into a structure from the Materials Project or the Crystallography Open Database and relaxing it with the learned potential PET-OMat"}, "values": {"infrared_active_lines": 20, "strongest_line_cm-1": 351, "its_intensity_km_per_mol": 1529, "total_intensity_km_per_mol": 4887, "highest_polar_longitudinal_frequency_cm-1": 700, "lines": [{"frequency_cm-1": 132, "symmetry": "B3u (∥ a)", "relative_intensity": 0, "raman_active": false, "kinetic_energy": "Fe 70%, Ga 24%"}, {"frequency_cm-1": 135, "symmetry": "B2u (∥ b)", "relative_intensity": 0, "raman_active": false, "kinetic_energy": "Ga 71%, Fe 22%"}, {"frequency_cm-1": 135, "symmetry": "Au", "relative_intensity": null, "raman_active": false, "kinetic_energy": "Ga 52%, Fe 42%"}, {"frequency_cm-1": 215, "symmetry": "B1u (∥ c)", "relative_intensity": 0, "raman_active": false, "kinetic_energy": "Ga 58%, Fe 36%"}, {"frequency_cm-1": 216, "symmetry": "B2u (∥ b)", "relative_intensity": 0, "raman_active": false, "kinetic_energy": "Ga 57%, Mg 26%"}, {"frequency_cm-1": 218, "symmetry": "Au", "relative_intensity": null, "raman_active": false, "kinetic_energy": "Fe 54%, Ga 46%"}, {"frequency_cm-1": 222, "symmetry": "B3u (∥ a)", "relative_intensity": 0, "raman_active": false, "kinetic_energy": "Fe 57%, Mg 29%"}, {"frequency_cm-1": 227, "symmetry": "B1u (∥ c)", "relative_intensity": 0, "raman_active": false, "kinetic_energy": "Fe 35%, Ga 31%, Mg 25%"}, {"frequency_cm-1": 287, "symmetry": "B2g", "relative_intensity": null, "raman_active": true, "kinetic_energy": "Mg 65%, O 35%"}, {"frequency_cm-1": 288, "symmetry": "B3g", "relative_intensity": null, "raman_active": true, "kinetic_energy": "O 50%, Mg 50%"}, {"frequency_cm-1": 292, "symmetry": "Ag", "relative_intensity": null, "raman_active": true, "kinetic_energy": "Mg 69%, O 31%"}, {"frequency_cm-1": 308, "symmetry": "B1g", "relative_intensity": null, "raman_active": true, "kinetic_energy": "O 100%", "motion": "stretches Ga–O"}, {"frequency_cm-1": 314, "symmetry": "B3g", "relative_intensity": null, "raman_active": true, "kinetic_energy": "O 79%, Mg 21%"}, {"frequency_cm-1": 322, "symmetry": "B2g", "relative_intensity": null, "raman_active": true, "kinetic_energy": "O 95%"}, {"frequency_cm-1": 348, "symmetry": "Ag", "relative_intensity": null, "raman_active": true, "kinetic_energy": "O 99%"}, {"frequency_cm-1": 351, "symmetry": "B3u (∥ a)", "relative_intensity": 100, "raman_active": false, "kinetic_energy": "O 74%, Fe 16%"}, {"frequency_cm-1": 355, "symmetry": "B1g", "relative_intensity": null, "raman_active": true, "kinetic_energy": "O 100%"}, {"frequency_cm-1": 359, "symmetry": "B1u (∥ c)", "relative_intensity": 80, "raman_active": false, "kinetic_energy": "O 69%, Ga 21%", "motion": "stretches Ga–O"}, {"frequency_cm-1": 366, "symmetry": "B2u (∥ b)", "relative_intensity": 71, "raman_active": false, "kinetic_energy": "O 64%, Ga 19%, Mg 17%", "motion": "stretches Ga–O"}, {"frequency_cm-1": 373, "symmetry": "B3u (∥ a)", "relative_intensity": 0, "raman_active": false, "kinetic_energy": "O 70%, Ga 17%"}, {"frequency_cm-1": 382, "symmetry": "B2u (∥ b)", "relative_intensity": 2, "raman_active": false, "kinetic_energy": "O 68%", "motion": "stretches Ga–O"}, {"frequency_cm-1": 386, "symmetry": "Au", "relative_intensity": null, "raman_active": false, "kinetic_energy": "O 93%"}, {"frequency_cm-1": 394, "symmetry": "B1u (∥ c)", "relative_intensity": 1, "raman_active": false, "kinetic_energy": "Mg 34%, Ga 31%, Fe 27%"}, {"frequency_cm-1": 401, "symmetry": "B3u (∥ a)", "relative_intensity": 0, "raman_active": false, "kinetic_energy": "Mg 34%, O 26%, Fe 25%"}, {"frequency_cm-1": 416, "symmetry": "B2u (∥ b)", "relative_intensity": 2, "raman_active": false, "kinetic_energy": "O 37%, Fe 35%, Mg 25%"}, {"frequency_cm-1": 419, "symmetry": "B1u (∥ c)", "relative_intensity": 6, "raman_active": false, "kinetic_energy": "Fe 67%, Ga 24%"}, {"frequency_cm-1": 498, "symmetry": "B2g", "relative_intensity": null, "raman_active": true, "kinetic_energy": "O 73%, Mg 27%", "motion": "stretches Mg–O"}, {"frequency_cm-1": 506, "symmetry": "Ag", "relative_intensity": null, "raman_active": true, "kinetic_energy": "O 74%, Mg 26%", "motion": "stretches Mg–O"}, {"frequency_cm-1": 515, "symmetry": "B3g", "relative_intensity": null, "raman_active": true, "kinetic_energy": "O 78%, Mg 22%", "motion": "stretches Mg–O and Ga–O"}, {"frequency_cm-1": 516, "symmetry": "Au", "relative_intensity": null, "raman_active": false, "kinetic_energy": "O 100%", "motion": "stretches Ga–O"}, {"frequency_cm-1": 522, "symmetry": "B1u (∥ c)", "relative_intensity": 0, "raman_active": false, "kinetic_energy": "O 98%"}, {"frequency_cm-1": 558, "symmetry": "B3u (∥ a)", "relative_intensity": 15, "raman_active": false, "kinetic_energy": "O 83%", "motion": "stretches Mg–O"}, {"frequency_cm-1": 568, "symmetry": "B1u (∥ c)", "relative_intensity": 17, "raman_active": false, "kinetic_energy": "O 83%", "motion": "stretches Mg–O"}, {"frequency_cm-1": 575, "symmetry": "B2u (∥ b)", "relative_intensity": 22, "raman_active": false, "kinetic_energy": "O 81%", "motion": "stretches Mg–O"}, {"frequency_cm-1": 595, "symmetry": "B3g", "relative_intensity": null, "raman_active": true, "kinetic_energy": "O 93%", "motion": "stretches Ga–O and Mg–O"}, {"frequency_cm-1": 597, "symmetry": "B2g", "relative_intensity": null, "raman_active": true, "kinetic_energy": "O 97%"}, {"frequency_cm-1": 598, "symmetry": "Ag", "relative_intensity": null, "raman_active": true, "kinetic_energy": "O 95%"}, {"frequency_cm-1": 645, "symmetry": "B1u (∥ c)", "relative_intensity": 0, "raman_active": false, "kinetic_energy": "O 99%", "motion": "stretches Mg–O and Ga–O"}, {"frequency_cm-1": 679, "symmetry": "Ag", "relative_intensity": null, "raman_active": true, "kinetic_energy": "O 100%", "motion": "stretches Mg–O"}]}, "ground_state": {"method": "r²SCAN+U", "program": "dft", "energy_above_hull_meV_per_atom": 38, "magnetic_order": "antiferromagnetic"}, "notes_on_the_results": {"notes": ["The second strongest line, at 359 cm⁻¹, is 80% as strong as the strongest, so a small error could make them change places.", "The Born charges, as means over directions and each element's atoms, are 2.20 for Mg, 3.22 for Fe, 3.03 for Ga and −2.11 for O. A line's dipole needn't follow from the mean Born charges, since their principal values run from 2.37 to 4.55 for Fe and from 2.28 to 4.22 for Ga."]}, "run_times": {"this_property": ["r²SCAN+U finite-difference Γ-point phonons with their ground state (28 atoms, 72 k-points, spin-polarised): 8.2 min on 16 vCPUs (Intel Xeon).", "r²SCAN+U single point with Berry-phase polarisation, 16 runs (28 atoms, 100 k-points, spin-polarised): 14 to 58 s each on 16 vCPUs, summing to 9.6 min.", "HSE06 single point (28 atoms, 3×3×3 k-mesh, spin-polarised): 45 s on 16 vCPUs (AMD EPYC).", "HSE06 DFPT permittivity and Born charges with their ground state (28 atoms, 3×3×3 k-mesh, further k-points of its own for the field's response, spin-polarised): 5.8 min on 32 vCPUs (AMD EPYC).", "Together these used 8.1 vCPU-hours."]}}